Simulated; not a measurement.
{"subject": "A step of wet etching: the Ge–O bond of Ge(OH)₃–OSi(OH)₃, attacked in water by HF, with 3 further water molecules", "context": "The cluster is a free molecule that stands for one site of SiGe's oxide, with no lattice to hold it. The etchant is met in dilute HF. Clusters and etchants are crossed systematically, so this needn't be a workable etch, and one step's rate isn't a film's etch rate.", "cluster_smiles": "O[Si](O)(O)[O:2][Ge:1]([OH])([OH])[OH]", "etchant_smiles": "[FH:3]", "numbered_atoms": "1 is the centre, 2 leaves it, and 3 or an atom like it attacks. Protons on N, O, S and halogens are free to move, so the names are of the starting forms.", "total_charge": 0, "method": {"search": "A learned potential (OrbMol-v2), with a correction for the solvent that we fitted to DFT, searched at random for the complexes, intermediates and saddles, with protons passing directly or by way of the other molecules. It kept only paths on which the named etchant breaks the named bond, though a water may bind the centre too, and which leave the cluster's other bonds whole. So an attack by another of the molecules, on another bond or on a capping group may be faster. Most of that search ran on a quicker network that we taught to copy the potential, which then refined the lowest. All structures are closed shells, so no path by way of radicals, or of the solid's own electrons and holes, was searched.", "structures_and_vibrations": "B3LYP-D4 in PySCF, in a C-PCM continuum of water with SMD's radii (but at least 2 Å for metals), then converged the lowest candidates, followed each saddle downhill to both its ends by relaxations in short steps, and gave the vibrations, by differences of its forces. Its basis is def2-SVP on H to F, and def2-TZVP on heavier atoms without the main groups' f functions, with diffuse functions on N, chalcogens and halogens. Every structure, vibration and energy here is from DFT or beyond. ", "energies": "Final energies are single points by PySCF, in the def2-TZVPD basis with density fitting, in SMD's continuum of water at 25 °C, with SMD18's radii for Br and I and at least 2 Å for each metal. Elements past Kr have def2's scalar-relativistic core potentials, and there is no other relativity, no spin–orbit coupling and no counterpoise correction. The second continuum is C-PCM, with 1.2 times the van der Waals radii (1.32 Å for H, and at least 2.4 Å for metals) and no surface tensions. The values in a vacuum are on the same structures. There most ions with two or more negative charges don't bind their last electrons, which only the basis holds in. CCSD(T) is a composite estimate of its basis limit in a vacuum, with ωB97M-V's solvation energy added: Hartree–Fock in quadruple zeta, MP2's correlation extrapolated from triple and quadruple zeta (both by PySCF), and Psi4's DLPNO-CCSD(T) less its local MP2 in triple zeta, with its normal cut-offs, but for a tight one on pairs and looser ones on triples. The bases are jun-cc-pV(n+d)Z for H, B to F and Al to Cl, cc-pwCVnZ for the d block, and aug-cc-pwCVnZ less its highest diffuse shell for the heavier p block, with core potentials from Cu on. The d block's outer cores and the heavier p block's d shells are correlated, and other cores are frozen. On 14 small reactions of ours, the local approximation was 0.014 eV (0.6% of their mean size) from canonical CCSD(T) on average, and at most 0.04 eV (3%), and bound every complex a little too weakly.", "charges_and_bond_orders": "Charges, Wiberg's bond orders (both in intrinsic atomic orbitals) and frontier levels are ωB97M-V's in SMD. Atoms are numbered by their lines in that point's own structure, and angles are in degrees.", "free_energies": "A free energy adds to each method's energy the zero-point and thermal terms of a rigid rotor and harmonic oscillator, with Grimme's free-rotor entropy for soft modes, at 1 mol/L. Each state is the lowest arrangement that was found for it, with no symmetry number or entropy of conformers, so values are for one bond. Changes of conformer and of hydrogen bonds, the moves of protons away from an intermediate's centre or within the reactants' and products' complexes, and a metal's uptake of water are all taken to be fast.", "barriers_and_rates": "The barrier is the largest rise in free energy along the path, from the separate reactants, their complex, or any intermediate that is reached before that rise's top. B3LYP-D4, with estimated thermal terms, judges which minima off the path are so reached. But where such a minimum seemed deep enough to raise the barrier, and its way in lay within about 30 kJ/mol of that top, ωB97M-V at 25 °C settles it for all methods. Every method's barrier is along the path that is lowest by ωB97M-V, which needn't be its own lowest. Rates are Eyring's, with no tunnelling or recrossing. The continuum is that of pure water at 25 °C at every temperature, which is a rough stand-in for a hot or concentrated bath, and its own entropy is counted in the energy. Bringing molecules together costs a gas's entropy here, so a barrier from the separate reactants probably grows too fast with temperature, by roughly 15 kJ/mol in 100 K, and these rates give no reliable activation energy."}, "known_errors": "These calculations missed their check against measurements, in every method. On 31 measured rates of molecules in water, ωB97M-V's barriers are 13 kJ/mol (17%) off on average, which is over a hundredfold in rate. It orders 49 of 53 clearly different pairs of molecules' rates rightly, but its differences are about as far off as the measured ones are large. Against 19 etch rates of Si, Ge and their compounds, each taken as one site's barrier, it's 27 kJ/mol (30%) off, and orders only 16 of 21 clear pairs rightly, so it doesn't predict selectivities. Its 22 activation energies are 30 kJ/mol (51%) too low on average. No molecule tested an oxidation, fluoride's attack on Si, or any bond of Si or Ge but Si–O, and nothing tested HfO₂, ZrO₂, a low-k film or any III–V compound but AlN. In our own tests, three new searches in place of the one, with an earlier and less thorough way of following them up, moved 102 barriers by 4 kJ/mol (6%) on average, 13 of them by over 10, and by at most 26. Converging and vibrating the structures again in a triple-zeta basis on every atom moved 21 smaller cases' barriers by 1.2 kJ/mol (1.4%) on average, and by at most 4. The forces leave out the grid's response. Adding it, on a finer grid, moved 34 structures' free energies by 0.3 kJ/mol on average (0.4% of a typical barrier), and by at most 3.", "separate_reactants": {"about": "The zero of every level is the cluster alone at 1 mol/L, and the etchant together with its waters at 1 mol/L, each in the continuum.", "cluster": {"centre": "Ge6", "centre's_charge": 1.81, "centre's_neighbours": [{"atoms": "Ge6–O5", "group": "O(Si), which leaves", "length_ang": 1.778, "bond_order": 0.7, "charge": -0.99, "hydrogen_bonds_accepted": 0}, {"atoms": "Ge6–O7", "group": "OH", "length_ang": 1.766, "bond_order": 0.79, "charge": -0.86, "hydrogen_bonds_accepted": 0, "angle_from_the_leaving_atom": 111}, {"atoms": "Ge6–O8", "group": "OH", "length_ang": 1.774, "bond_order": 0.78, "charge": -0.88, "hydrogen_bonds_accepted": 0, "angle_from_the_leaving_atom": 108}, {"atoms": "Ge6–O9", "group": "OH", "length_ang": 1.766, "bond_order": 0.79, "charge": -0.86, "hydrogen_bonds_accepted": 0, "angle_from_the_leaving_atom": 111}], "highest_filled_eV": -11.468, "lowest_empty_eV": 0.37}, "etchant_with_its_waters": {"molecules": "HF + 3 H₂O", "highest_filled_eV": -11.694}}, "mechanism": "associative: the centre takes a new group, and the bond breaks afterwards", "lowest_path_found": [{"point": "the reactants' complex", "molecules": "GeSiH₆O₇ + F⁻ + H₃O⁺ + 2 H₂O", "free_energy_at_25_C_kJ_per_mol": {"ωB97M-V": 13.8, "PBE0-D3(BJ)": 5.4, "r²SCAN-D4": 0.8, "LC-ωPBE-D3(BJ)": 13.0, "ωB97M-V in C-PCM": 23.3}, "energy_without_thermal_terms_by_ωB97M-V_kJ_per_mol": -57.5, "centre": "Ge6", "centre's_charge": 1.8, "centre's_neighbours": [{"atoms": "Ge6–O5", "group": "O(Si), which leaves", "length_ang": 1.769, "bond_order": 0.72, "charge": -0.98, "hydrogen_bonds_accepted": 0}, {"atoms": "Ge6–O7", "group": "OH", "length_ang": 1.761, "bond_order": 0.81, "charge": -0.89, "hydrogen_bonds_accepted": 0, "angle_from_the_leaving_atom": 112}, {"atoms": "Ge6–O8", "group": "OH", "length_ang": 1.765, "bond_order": 0.8, "charge": -0.86, "hydrogen_bonds_accepted": 0, "angle_from_the_leaving_atom": 104}, {"atoms": "Ge6–O9", "group": "OH", "length_ang": 1.788, "bond_order": 0.73, "charge": -0.84, "hydrogen_bonds_accepted": 1, "angle_from_the_leaving_atom": 109}]}, {"point": "saddle 1", "what": "Between the two ends of its descents, Ge6–F10 forms.", "unstable_mode_per_cm": "132i", "that_mode_mostly_changes": ["Ge6–F10"], "free_energy_at_25_C_kJ_per_mol": {"ωB97M-V": 30.1, "PBE0-D3(BJ)": 28.3, "r²SCAN-D4": 19.7, "LC-ωPBE-D3(BJ)": 33.2, "ωB97M-V in C-PCM": 30.7}, "energy_without_thermal_terms_by_ωB97M-V_kJ_per_mol": -40.6, "centre": "Ge6", "centre's_charge": 1.78, "centre's_neighbours": [{"atoms": "Ge6–O5", "group": "O(Si), which leaves", "length_ang": 1.774, "bond_order": 0.69, "charge": -0.98, "hydrogen_bonds_accepted": 0}, {"atoms": "Ge6–O7", "group": "OH", "length_ang": 1.774, "bond_order": 0.78, "charge": -0.87, "hydrogen_bonds_accepted": 0, "angle_from_the_leaving_atom": 112}, {"atoms": "Ge6–O8", "group": "OH", "length_ang": 1.786, "bond_order": 0.74, "charge": -0.83, "hydrogen_bonds_accepted": 1, "angle_from_the_leaving_atom": 116}, {"atoms": "Ge6–O9", "group": "OH", "length_ang": 1.791, "bond_order": 0.73, "charge": -0.89, "hydrogen_bonds_accepted": 0, "angle_from_the_leaving_atom": 105}, {"atoms": "Ge6–F10", "group": "F", "length_ang": 2.404, "bond_order": 0.16, "charge": -0.65, "hydrogen_bonds_accepted": 1, "angle_from_the_leaving_atom": 82}]}, {"point": "intermediate 1", "what": "an adduct", "molecules": "GeSiH₆O₇F⁻ + H₃O⁺ + 2 H₂O", "free_energy_at_25_C_kJ_per_mol": {"ωB97M-V": 11.9, "PBE0-D3(BJ)": 12.4, "r²SCAN-D4": -0.7, "LC-ωPBE-D3(BJ)": 16.3, "ωB97M-V in C-PCM": 15.6}, "energy_without_thermal_terms_by_ωB97M-V_kJ_per_mol": -65.5, "centre": "Ge6", "centre's_charge": 1.77, "centre's_neighbours": [{"atoms": "Ge6–O5", "group": "O(Si), which leaves", "length_ang": 1.802, "bond_order": 0.65, "charge": -0.99, "hydrogen_bonds_accepted": 0}, {"atoms": "Ge6–O7", "group": "OH", "length_ang": 1.797, "bond_order": 0.75, "charge": -0.88, "hydrogen_bonds_accepted": 0, "angle_from_the_leaving_atom": 117}, {"atoms": "Ge6–O8", "group": "OH", "length_ang": 1.815, "bond_order": 0.69, "charge": -0.85, "hydrogen_bonds_accepted": 1, "angle_from_the_leaving_atom": 117}, {"atoms": "Ge6–O9", "group": "OH", "length_ang": 1.891, "bond_order": 0.55, "charge": -0.83, "hydrogen_bonds_accepted": 1, "angle_from_the_leaving_atom": 92}, {"atoms": "Ge6–F10", "group": "F", "length_ang": 1.877, "bond_order": 0.47, "charge": -0.65, "hydrogen_bonds_accepted": 0, "angle_from_the_leaving_atom": 91}]}, {"point": "saddle 2", "what": "Between the two ends of its descents, H26 moves from O13 to O5.", "unstable_mode_per_cm": "367i", "that_mode_mostly_changes": ["O13–H26", "O5–H26"], "free_energy_at_25_C_kJ_per_mol": {"ωB97M-V": 15.4, "PBE0-D3(BJ)": 14.9, "r²SCAN-D4": 2.5, "LC-ωPBE-D3(BJ)": 19.5, "ωB97M-V in C-PCM": 8.6}, "energy_without_thermal_terms_by_ωB97M-V_kJ_per_mol": -51.0, "centre": "Ge6", "centre's_charge": 1.78, "centre's_neighbours": [{"atoms": "Ge6–O5", "group": "OH(Si), which leaves", "length_ang": 1.975, "bond_order": 0.43, "charge": -0.89, "hydrogen_bonds_accepted": 0}, {"atoms": "Ge6–O7", "group": "OH", "length_ang": 1.79, "bond_order": 0.75, "charge": -0.87, "hydrogen_bonds_accepted": 0, "angle_from_the_leaving_atom": 87}, {"atoms": "Ge6–O8", "group": "OH", "length_ang": 1.8, "bond_order": 0.71, "charge": -0.84, "hydrogen_bonds_accepted": 1, "angle_from_the_leaving_atom": 88}, {"atoms": "Ge6–O9", "group": "OH", "length_ang": 1.8, "bond_order": 0.71, "charge": -0.84, "hydrogen_bonds_accepted": 1, "angle_from_the_leaving_atom": 88}, {"atoms": "Ge6–F10", "group": "F", "length_ang": 1.848, "bond_order": 0.51, "charge": -0.64, "hydrogen_bonds_accepted": 0, "angle_from_the_leaving_atom": 180}], "other_changing_bonds": [{"atoms": "O5–H26", "length_ang": 1.158, "bond_order": 0.46}, {"atoms": "O13–H26", "length_ang": 1.265, "bond_order": 0.37}]}, {"point": "intermediate 2", "what": "an adduct", "molecules": "GeSiH₇O₇F + 3 H₂O", "free_energy_at_25_C_kJ_per_mol": {"ωB97M-V": 13.9, "PBE0-D3(BJ)": 16.3, "r²SCAN-D4": 5.9, "LC-ωPBE-D3(BJ)": 19.0, "ωB97M-V in C-PCM": 10.9}, "energy_without_thermal_terms_by_ωB97M-V_kJ_per_mol": -54.9, "centre": "Ge6", "centre's_charge": 1.79, "centre's_neighbours": [{"atoms": "Ge6–O5", "group": "OH(Si), which leaves", "length_ang": 2.042, "bond_order": 0.36, "charge": -0.86, "hydrogen_bonds_accepted": 0}, {"atoms": "Ge6–O7", "group": "OH", "length_ang": 1.782, "bond_order": 0.76, "charge": -0.87, "hydrogen_bonds_accepted": 0, "angle_from_the_leaving_atom": 89}, {"atoms": "Ge6–O8", "group": "OH", "length_ang": 1.797, "bond_order": 0.71, "charge": -0.83, "hydrogen_bonds_accepted": 1, "angle_from_the_leaving_atom": 86}, {"atoms": "Ge6–O9", "group": "OH", "length_ang": 1.792, "bond_order": 0.72, "charge": -0.85, "hydrogen_bonds_accepted": 1, "angle_from_the_leaving_atom": 85}, {"atoms": "Ge6–F10", "group": "F", "length_ang": 1.826, "bond_order": 0.53, "charge": -0.63, "hydrogen_bonds_accepted": 0, "angle_from_the_leaving_atom": 179}]}, {"point": "saddle 3", "what": "Between the two ends of its descents, Ge6–O5 breaks.", "unstable_mode_per_cm": "68i", "that_mode_mostly_changes": ["O5–Ge6"], "free_energy_at_25_C_kJ_per_mol": {"ωB97M-V": 20.9, "PBE0-D3(BJ)": 24.4, "r²SCAN-D4": 17.1, "LC-ωPBE-D3(BJ)": 28.3, "ωB97M-V in C-PCM": 19.3}, "energy_without_thermal_terms_by_ωB97M-V_kJ_per_mol": -47.3, "centre": "Ge6", "centre's_charge": 1.81, "centre's_neighbours": [{"atoms": "Ge6–O5", "group": "OH(Si), which leaves", "length_ang": 2.384, "bond_order": 0.19, "charge": -0.88, "hydrogen_bonds_accepted": 0}, {"atoms": "Ge6–O7", "group": "OH", "length_ang": 1.768, "bond_order": 0.8, "charge": -0.85, "hydrogen_bonds_accepted": 0, "angle_from_the_leaving_atom": 81}, {"atoms": "Ge6–O8", "group": "OH", "length_ang": 1.788, "bond_order": 0.73, "charge": -0.83, "hydrogen_bonds_accepted": 1, "angle_from_the_leaving_atom": 79}, {"atoms": "Ge6–O9", "group": "OH", "length_ang": 1.767, "bond_order": 0.78, "charge": -0.85, "hydrogen_bonds_accepted": 1, "angle_from_the_leaving_atom": 86}, {"atoms": "Ge6–F10", "group": "F", "length_ang": 1.794, "bond_order": 0.57, "charge": -0.61, "hydrogen_bonds_accepted": 0, "angle_from_the_leaving_atom": 173}], "other_imaginary_modes_counted_as_real_per_cm": ["62i"]}, {"point": "the products' complex", "molecules": "SiH₄O₄ + GeH₃O₃F + 3 H₂O", "free_energy_at_25_C_kJ_per_mol": {"ωB97M-V": 15.2, "PBE0-D3(BJ)": 11.1, "r²SCAN-D4": 8.1, "LC-ωPBE-D3(BJ)": 20.3, "ωB97M-V in C-PCM": 22.1}, "energy_without_thermal_terms_by_ωB97M-V_kJ_per_mol": -57.8, "centre": "Ge6", "centre's_charge": 1.85, "centre's_neighbours": [{"atoms": "Ge6–O5", "group": "OH(Si), which leaves", "length_ang": 4.871, "bond_order": 0, "charge": -0.94, "hydrogen_bonds_accepted": 0}, {"atoms": "Ge6–O7", "group": "OH", "length_ang": 1.754, "bond_order": 0.81, "charge": -0.85, "hydrogen_bonds_accepted": 1}, {"atoms": "Ge6–O8", "group": "OH", "length_ang": 1.778, "bond_order": 0.75, "charge": -0.83, "hydrogen_bonds_accepted": 1}, {"atoms": "Ge6–O9", "group": "OH", "length_ang": 1.75, "bond_order": 0.84, "charge": -0.88, "hydrogen_bonds_accepted": 0}, {"atoms": "Ge6–F10", "group": "F", "length_ang": 1.761, "bond_order": 0.63, "charge": -0.57, "hydrogen_bonds_accepted": 0}]}], "barrier": {"at_25_C_kJ_per_mol": {"ωB97M-V": 30.1, "PBE0-D3(BJ)": 28.3, "r²SCAN-D4": 23.3, "LC-ωPBE-D3(BJ)": 33.2, "ωB97M-V in C-PCM": 30.7}, "range_over_the_methods_kJ_per_mol": 9.9, "that_range_as_percent_of_ωB97M-V's_barrier": 33, "by_ωB97M-V_it_runs": "from the separate reactants to saddle 1", "its_parts_by_ωB97M-V_kJ_per_mol": {"energy_in_a_vacuum": -56.1, "the_continuum": 15.5, "zero_point_energy": 11.4, "thermal_enthalpy": -4.6, "minus_T_times_entropy": 63.9}, "the_same_rise_by_the_structures'_B3LYP-D4_kJ_per_mol": 19.1}, "rates": [{"celsius": 25, "barrier_by_ωB97M-V_kJ_per_mol": 30.1, "log10_of_the_rate_per_second_with_1_mol_per_L_of_etchant": {"ωB97M-V": 7.5, "PBE0-D3(BJ)": 7.8, "r²SCAN-D4": 8.7, "LC-ωPBE-D3(BJ)": 7.0, "ωB97M-V in C-PCM": 7.4}, "log10_of_the_dilute_rate_constant_from_the_separate_reactants_by_ωB97M-V_L_per_mol_s": 7.5}, {"celsius": 80, "barrier_by_ωB97M-V_kJ_per_mol": 42.2, "log10_of_the_rate_per_second_with_1_mol_per_L_of_etchant": {"ωB97M-V": 6.6, "PBE0-D3(BJ)": 6.9, "r²SCAN-D4": 8.2, "LC-ωPBE-D3(BJ)": 6.2, "ωB97M-V in C-PCM": 6.5}}], "other_minima": [{"point": "intermediate 3", "what": "an adduct", "molecules": "GeSiH₇O₇F + 3 H₂O", "free_energy_at_25_C_kJ_per_mol": {"ωB97M-V": -1.3, "PBE0-D3(BJ)": 4.0, "r²SCAN-D4": -6.2, "LC-ωPBE-D3(BJ)": 6.3, "ωB97M-V in C-PCM": 1.6}, "energy_without_thermal_terms_by_ωB97M-V_kJ_per_mol": -79.8, "centre": "Ge6", "centre's_charge": 1.79, "centre's_neighbours": [{"atoms": "Ge6–O5", "group": "O(Si), which leaves", "length_ang": 1.777, "bond_order": 0.7, "charge": -0.99, "hydrogen_bonds_accepted": 0}, {"atoms": "Ge6–O7", "group": "OH", "length_ang": 1.786, "bond_order": 0.76, "charge": -0.87, "hydrogen_bonds_accepted": 0, "angle_from_the_leaving_atom": 116}, {"atoms": "Ge6–O8", "group": "OH", "length_ang": 1.8, "bond_order": 0.72, "charge": -0.84, "hydrogen_bonds_accepted": 1, "angle_from_the_leaving_atom": 118}, {"atoms": "Ge6–O9", "group": "OH₂", "length_ang": 2.006, "bond_order": 0.41, "charge": -0.7, "hydrogen_bonds_accepted": 0, "angle_from_the_leaving_atom": 93}, {"atoms": "Ge6–F10", "group": "F", "length_ang": 1.839, "bond_order": 0.51, "charge": -0.63, "hydrogen_bonds_accepted": 0, "angle_from_the_leaving_atom": 93}]}], "net_reaction": {"about": "That bond's reaction with the neutral reagent, between separate molecules in the continuum with no explicit water, each at 1 mol/L but for water, which is pure. Against eight measured equilibria, ωB97M-V's net reactions are 28 kJ/mol (109%) too favourable for the four in which HF replaces a borate's OH, and 6 (47%) off on average for the rest. Against the NBS tables (Wagman et al., J. Phys. Chem. Ref. Data 11, Suppl. 2, 1982), ωB97M-V in SMD hydrates a lone HF 14 kJ/mol (43%) too weakly, and a water 4 kJ/mol (16%) too strongly, which by itself makes the side with HF too high.", "smiles": "F + O[Si](O)(O)[O][Ge]([OH])([OH])[OH] >> O[Si](O)(O)O + [OH][Ge]([OH])([OH])[F]", "free_energy_at_25_C_kJ_per_mol": {"ωB97M-V": -26.5, "PBE0-D3(BJ)": -24.8, "r²SCAN-D4": -28.9, "LC-ωPBE-D3(BJ)": -25.0, "CCSD(T)": -22.8, "ωB97M-V in C-PCM": -19.1}, "energy_without_thermal_terms_by_ωB97M-V_kJ_per_mol": -12.9}, "other_saddles_or_held_points": {"about": "These are the structures' own B3LYP-D4 energies, with no thermal terms, above the reactants' complex. None is on the paths above.", "list": [{"between": ["intermediate 3", "intermediate 1"], "is_a_saddle": true, "energy_kJ_per_mol": 7.4, "changing_bonds_ang": ["O–H 1.26", "O–H 1.17"]}, {"between": ["the reactants' complex", "intermediate 3"], "is_a_saddle": true, "energy_kJ_per_mol": 45.9, "changing_bonds_ang": ["Ge–F 2.52", "O–H 1.56", "O–H 1.38", "O–H 1.09", "O–H 1.03"]}, {"between": ["the products' complex", "intermediate 1"], "is_a_saddle": true, "energy_kJ_per_mol": 47.5, "changing_bonds_ang": ["O–Ge 2.02", "O–H 1.27", "O–H 1.16"]}, {"between": ["the products' complex", "intermediate 3"], "is_a_saddle": true, "energy_kJ_per_mol": 53.5, "changing_bonds_ang": ["O–H 1.85", "O–H 1.34", "O–H 1.11"]}]}, "starts_in_the_search": 10194, "series": ["Ge(OH)₃ bound to a bridge or a halogen, in which what changes is the group that leaves", "M(OH)₃–OSi(OH)₃, in which what changes is the element M", "Ge(OH)₃–OSi(OH)₃ with each etchant"], "structures_ang": {"the separate cluster": ["O -1.145 -2.128 1.413", "Si -1.057 -1.070 0.176", "O -1.790 -1.889 -1.027", "O -1.764 0.378 0.505", "O 0.479 -0.674 -0.190", "Ge 1.446 0.813 -0.302", "O 2.186 0.956 -1.899", "O 0.400 2.188 0.100", "O 2.875 0.705 0.730", "H -0.761 -1.883 2.269", "H -1.854 -1.479 -1.903", "H -2.700 0.430 0.749", "H 1.532 1.091 -2.604", "H -0.502 1.864 0.307", "H 2.654 0.698 1.676"], "the reactants' complex": ["O 1.223 -0.260 -1.523", "Si 1.056 1.282 -0.992", "O 1.962 1.530 0.334", "O 1.605 2.245 -2.193", "O -0.527 1.593 -0.712", "Ge -1.794 1.044 0.395", "O -1.551 1.651 2.030", "O -3.276 1.698 -0.306", "O -1.763 -0.742 0.463", "F 0.884 0.795 2.597", "O 2.089 -2.168 0.247", "O -1.066 -1.629 -2.032", "O 0.315 -1.463 1.973", "H 0.410 -0.748 -1.811", "H 1.601 1.263 1.223", "H 1.700 3.194 -2.021", "H -0.648 1.390 2.358", "H -4.073 1.440 0.187", "H -1.616 -1.136 -0.436", "H 1.916 -1.481 -0.441", "H 1.043 -1.782 1.326", "H 2.996 -2.009 0.553", "H -1.628 -1.327 -2.764", "H -0.954 -2.583 -2.170", "H 0.600 -0.487 2.300", "H -0.507 -1.310 1.415"], "saddle 1": ["O -1.792 1.536 0.470", "Si -0.389 1.979 -0.212", "O -0.348 3.598 0.000", "O -0.305 1.587 -1.820", "O 0.913 1.232 0.395", "Ge 1.406 0.017 1.590", "O 3.164 0.000 1.822", "O 0.482 -1.512 1.595", "O 0.786 0.632 3.153", "F 2.186 -1.123 -0.378", "O 0.695 -0.861 -2.213", "O -1.386 -2.305 -1.692", "O -2.072 -1.137 0.693", "H -1.984 0.565 0.562", "H 0.383 4.105 -0.384", "H -0.996 1.903 -2.422", "H 3.573 -0.385 1.028", "H 0.821 -2.064 0.869", "H 1.072 1.541 3.332", "H 0.351 0.075 -2.169", "H -0.118 -1.454 -2.037", "H 1.395 -0.986 -1.375", "H -2.082 -2.191 -2.358", "H -1.751 -1.918 -0.857", "H -2.780 -1.495 1.251", "H -1.223 -1.341 1.156"], "intermediate 1": ["O 1.297 -1.697 0.919", "Si 0.748 -0.396 1.738", "O -0.628 -0.719 2.591", "O 1.876 0.001 2.858", "O 0.299 0.806 0.756", "Ge 0.953 1.562 -0.743", "O 1.126 3.350 -0.764", "O 1.395 0.443 -2.103", "O -0.766 1.700 -1.518", "F 2.705 1.390 -0.092", "O -2.066 -0.410 -1.297", "O 0.095 -1.873 -1.545", "O -2.951 -0.539 1.122", "H 0.871 -1.900 0.052", "H -0.607 -1.414 3.266", "H 2.781 0.167 2.551", "H 1.989 3.599 -0.397", "H 2.340 0.230 -2.037", "H -1.554 0.526 -1.385", "H -2.170 -0.644 1.716", "H -1.336 -1.098 -1.399", "H -2.427 -0.483 -0.342", "H 0.176 -2.609 -2.170", "H 0.623 -1.119 -1.914", "H -3.506 -1.317 1.283", "H -1.264 2.444 -1.146"], "saddle 2": ["O 1.363 -2.683 1.536", "Si 0.569 -1.996 0.283", "O 1.727 -1.772 -0.829", "O -0.661 -2.920 -0.258", "O -0.086 -0.537 0.737", "Ge -1.853 0.281 0.407", "O -1.458 1.418 1.731", "O -1.313 0.625 -1.275", "O -2.580 -1.328 0.759", "F -3.506 1.050 0.105", "O 2.630 2.007 -0.567", "O 1.183 0.434 -2.268", "O 1.414 1.158 1.599", "H 0.845 -3.065 2.261", "H 1.594 -1.023 -1.467", "H -1.547 -2.594 0.025", "H -2.176 2.062 1.838", "H -2.012 1.075 -1.777", "H -3.536 -1.317 0.587", "H 1.890 1.555 0.801", "H 2.503 2.947 -0.768", "H 2.139 1.518 -1.274", "H 1.205 0.465 -3.236", "H 0.235 0.558 -2.002", "H 0.775 1.829 1.900", "H 0.654 0.251 1.154"], "intermediate 2": ["O -0.639 -3.011 0.795", "Si 0.444 -1.873 0.364", "O 1.820 -2.094 1.211", "O 0.816 -1.925 -1.211", "O -0.193 -0.371 0.732", "Ge -2.052 0.416 0.429", "O -2.111 0.878 2.150", "O -1.249 1.508 -0.750", "O -2.509 -1.235 -0.099", "F -3.711 1.119 0.130", "O 2.853 1.570 -0.859", "O 0.754 0.523 -2.291", "O 1.480 1.349 1.427", "H -1.551 -2.745 0.555", "H 1.765 -2.213 2.172", "H 0.820 -1.062 -1.709", "H -1.336 0.550 2.633", "H -1.900 2.102 -1.159", "H -3.449 -1.279 -0.338", "H 2.044 1.489 0.614", "H 2.176 1.193 -1.472", "H 3.599 0.952 -0.892", "H 0.607 0.661 -3.239", "H -0.022 0.927 -1.824", "H 1.044 2.200 1.596", "H 0.499 0.371 1.034"], "saddle 3": ["O 0.329 -2.136 -1.693", "Si 1.363 -1.448 -0.636", "O 1.257 -1.992 0.894", "O 2.898 -1.799 -1.071", "O 1.020 0.169 -0.681", "Ge -1.086 1.237 -1.006", "O -0.173 2.001 -2.313", "O -0.764 1.649 0.704", "O -1.712 -0.379 -1.352", "F -2.560 2.238 -1.220", "O -0.631 -0.619 2.255", "O 2.509 1.776 0.771", "O -2.723 -1.606 0.774", "H -0.524 -1.642 -1.754", "H 0.590 -1.544 1.475", "H 3.147 -1.711 -2.003", "H 0.709 1.598 -2.380", "H -1.419 2.292 1.025", "H -2.161 -0.803 -0.558", "H -3.576 -1.266 1.084", "H -0.573 -0.467 3.210", "H -0.637 0.271 1.828", "H 1.955 2.515 1.069", "H 3.229 2.190 0.270", "H -2.064 -1.313 1.447", "H 1.597 0.788 -0.137"], "the products' complex": ["O -3.538 1.357 -0.758", "Si -1.992 0.855 -0.573", "O -0.991 2.137 -0.441", "O -2.009 -0.002 0.828", "O -1.614 -0.094 -1.847", "Ge 1.667 -0.370 1.742", "O 1.293 -1.675 0.630", "O 0.153 0.228 2.456", "O 2.725 0.847 1.066", "F 2.619 -1.023 3.072", "O -1.158 -2.640 0.760", "O 1.002 -0.816 -1.967", "O 1.581 1.714 -1.212", "H -3.787 1.786 -1.590", "H -0.050 2.049 -0.738", "H -1.278 0.172 1.469", "H 0.382 -2.086 0.760", "H 0.262 1.058 2.950", "H 2.355 1.230 0.222", "H 2.033 2.320 -1.820", "H -1.402 -3.080 1.590", "H -1.631 -1.776 0.776", "H 1.369 -1.400 -2.648", "H 1.198 -1.234 -1.095", "H 1.490 0.850 -1.685", "H -0.680 -0.405 -1.948"], "intermediate 3": ["O 0.428 -1.294 3.180", "Si 0.023 -1.067 1.609", "O 0.017 -2.520 0.870", "O -1.494 -0.448 1.587", "O 1.077 -0.037 0.923", "Ge 1.520 0.841 -0.556", "O 1.833 2.589 -0.367", "O 1.389 -0.031 -2.125", "O -0.368 1.419 -0.911", "F 3.301 0.412 -0.395", "O -2.169 -0.454 -1.268", "O -0.190 -2.274 -1.834", "O -1.493 2.312 1.363", "H 1.297 -1.671 3.383", "H -0.046 -2.533 -0.118", "H -1.575 0.533 1.621", "H 2.773 2.734 -0.169", "H 2.269 -0.352 -2.386", "H -1.038 0.695 -1.144", "H -0.930 2.805 1.982", "H -1.638 -1.221 -1.582", "H -2.280 -0.613 -0.311", "H -0.047 -2.974 -2.488", "H 0.435 -1.542 -2.055", "H -2.328 2.805 1.322", "H -0.764 1.889 -0.129"]}, "run_times": ["search by a learned potential (OrbMol-v2) plus a model of solvation (26 atoms): 961 s on 32 vCPUs (AMD EPYC).", "convergence of saddles, with the descents to their ends, by B3LYP-D4 in C-PCM water, in PySCF, 7 runs (26 atoms): 552 to 990 s each on 8 vCPUs (AMD EPYC, Intel Xeon).", "relaxation of the lowest candidates by B3LYP-D4 in C-PCM water, in PySCF, 6 runs (15 to 26 atoms): 271 to 624 s each on 8 vCPUs (AMD EPYC, Intel Xeon).", "vibrations by B3LYP-D4 in C-PCM water, in PySCF, 8 runs (26 atoms): 453 to 817 s each on 32 vCPUs (AMD EPYC, Intel Xeon).", "search by a learned potential (OrbMol-v2) plus a model of solvation, 2 runs (11 to 15 atoms): 124 to 238 s each on 16 vCPUs (AMD EPYC).", "vibrations by B3LYP-D4 in C-PCM water, in PySCF (15 atoms): 193 s on 16 vCPUs (AMD EPYC).", "relaxation of the lowest candidates by B3LYP-D4 in C-PCM water, in PySCF, 4 runs (2 to 11 atoms): 12 to 117 s each on 4 vCPUs (AMD EPYC).", "vibrations by B3LYP-D4 in C-PCM water, in PySCF, 4 runs (2 to 11 atoms): 7 to 113 s each on 4 vCPUs (AMD EPYC).", "search by a learned potential (OrbMol-v2) plus a model of solvation, 3 runs (2 to 9 atoms): 11 to 208 s each on 4 vCPUs (AMD EPYC).", "def2-TZVPD single points in PySCF, in four functionals in SMD water, and in ωB97M-V also in C-PCM and a vacuum, 8 runs (26 atoms): 733 to 950 s each on 8 vCPUs (AMD EPYC, Intel Xeon).", "def2-TZVPD single points in PySCF, in four functionals in SMD water, and in ωB97M-V also in C-PCM and a vacuum, 5 runs (2 to 15 atoms): 11 to 352 s each on 4 vCPUs (AMD EPYC, Intel Xeon)."]}